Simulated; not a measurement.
{"formula": "Na4GaIr3S8", "space_group": "R-3m", "property": "refractive index and optical absorption", "method": {"name": "r²SCAN by independent particles, moved to HSE06's gap, without excitons, local fields, phonons or spin–orbit coupling", "program": "dft", "known_error": "In our tests on 54 crystals with direct gaps over 1.2 eV, it missed the refractive index measured below the gap by 3% on average, while Abbe numbers were about a quarter too high, and absorption near the edge was often only half the measured."}, "notes": ["If p, d or f levels of Ir form a band edge, spin–orbit coupling mixes them, which can brighten a weak or forbidden transition, though not one that parity forbids.", "The onsets share the error of HSE06's gap. In our tests on nine compounds of Pd, Pt or Ir without moments, none an oxide, fluoride or chloride, HSE06 missed the measured gap by 0.3 eV on average, either way.", "Coordinates of k are in the reciprocal axes of the conventional cell.", "The remaining notes are on the crystal's structure and ground state.", "The gap in r²SCAN is typically 20 to 30% too narrow, by our tests."], "values": {"refractive_index_at_long_wavelengths": 2.7, "electronic_permittivity": 7.28, "refractive_index_at_589_nm": 2.94, "refractive_index_at_589_nm_by_polarisation": {"across c": 3.1, "along c": 2.59}, "birefringence_at_long_wavelengths": 0.411, "birefringence_at_589_nm": 0.509, "abbe_number": null, "onset_of_direct_absorption_at_1_per_μm_eV": 2.33, "onset_above_band_gap_eV": 0.04, "onset_of_direct_absorption_at_10_per_μm_eV": 2.99, "direct_absorption_at_589_nm_per_μm": 0, "efficiency_of_an_ideal_solar_cell_0.5_μm_thick_by_direct_absorption_percent": 14.9}, "structure": {"cell": {"a": 7.262, "c": 18.872}, "sites": [["Na", "3a", 0, 0, 0], ["Na", "9e", 0.5, 0, 0], ["Ga", "3b", 0, 0, 0.5], ["Ir", "9d", 0.5, 0, 0.5], ["S", "6c", 0, 0, 0.2288], ["S", "18h", 0.1621, 0.8379, 0.1019]], "relaxed_in": "r²SCAN", "starting_structure": "a calculated one from the Alexandria database"}, "ground_state": {"method": "r²SCAN", "program": "dft", "energy_above_hull_meV_per_atom": 23, "magnetic_order": "none"}, "notes_on_the_results": {"notes": ["Every transition is moved up by 0.87 eV, which makes the least direct gap 2.30 eV, as in HSE06. That is also its band gap. The calculated cell is nearly 4 copies of a smaller one, whose bands it folds together, so the least direct gap here may be an indirect gap of that smaller cell.", "The transition across r²SCAN's least direct gap, at the zone-boundary point k = (0, 0.5, 1) in this cell's folded zone, is weak: its Kane energy 2|p|²/m is 0.35 eV, as a mean over polarisations (0.27 across c and 0.52 along c). The first transition at that point whose mean Kane energy is 1 eV or more lies 1.84 eV higher.", "The polarisations' onsets lie close together: their spread, from where one reaches 1 per μm to where all do, is 0.04 eV.", "Up to 9 eV, the mean ε₂, smoothed by 0.1 eV, has peaks of 11 at 4.5 eV, 9.2 at 6.8 eV and 8.0 at 8.2 eV.", "The mean index rises by 0.2396 from 656 to 486 nm, for an Abbe number of 8.1, which doesn't count, since the crystal absorbs at or near those wavelengths.", "Sunlight (AM1.5G) offers 9.0 mA/cm² above the band gap of 2.30 eV, of which a film 500 nm thick on a mirror, with no reflection at its front, absorbs 8.1. With only the radiative loss of a perfect absorber with that gap, a film's efficiency would be 14.9%."]}, "run_times": {"this_property": ["HSE06 single point (16 atoms, 4×4×4 k-mesh): 32 s on 16 vCPUs (Intel Xeon).", "r²SCAN single point with independent-particle optics (16 atoms, 4×4×4 k-mesh, 147 bands, k·p interpolation between the k-points): 90 s on 4 vCPUs (Intel Xeon).", "r²SCAN single point with independent-particle optics (16 atoms, 4×4×4 k-mesh, 1 k-point for the optics, 38 empty bands): 25 s on 4 vCPUs (Intel Xeon).", "Together these used 16 vCPU-minutes."]}}